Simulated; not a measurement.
{"formula": "Mg2InSb2", "space_group": "P-3m1", "property": "Bader charges", "method": {"name": "r²SCAN+rVV10, with Bader's analysis of the density", "program": "our DFT code", "known_error": "In our tests on over 100 crystals, our DFT code's and VASP's mean charges of an element differed by 0.01 e in the median, and by about 0.3 e at most, in perchlorates, where our DFT code's match a calculation with all the electrons."}, "notes": ["A Bader charge is not an oxidation state: in a salt it's usually smaller, and in an alloy it also counts how the atoms share the space.", "Our own script averages the atoms' charges, and gives any maximum of the density on a bond between two like atoms of a non-metal or metalloid to those atoms.", "Electrons between the atoms, as in an electride, count as an atom's unless the density has a maximum there.", "The values leave out spin–orbit coupling."], "structure": {"cell": {"a": 4.615, "c": 7.484}, "sites": [["Mg", "2d", "1/3", "2/3", 0.3716], ["In", "1a", 0, 0, 0], ["Sb", "2d", "1/3", "2/3", 0.7623]], "relaxed_in": "r²SCAN+rVV10", "starting_structure": "a calculated one from the Alexandria database"}, "values": {"mean_charges_e": {"Mg": 1.52, "In": 0.54, "Sb": -1.8}, "mean_basin_volumes_Å3": {"Mg": 8.0, "In": 25.1, "Sb": 48.5}}, "ground_state": {"method": "r²SCAN+rVV10", "program": "our DFT code", "energy_above_hull_meV_per_atom": 94, "magnetic_order": "none"}, "run_times": {"this_property": ["Our DFT code, r²SCAN+rVV10 single point with Bader charges (5 atoms, 847 k-points): 27 s on 4 vCPUs (Intel Xeon)."]}}